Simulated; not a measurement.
{"formula": "Co3Rh2Pt2", "space_group": "C2/m", "property": "magnetocrystalline anisotropy and orbital moments", "method": {"name": "r²SCAN with spin–orbit coupling, in the projected form, by second variation, summed by tetrahedra, without the spins' canting", "program": "dft", "known_error": "On 20 ferromagnetic metals in our tests, given their measured structures and orders, it had the measured easy direction for 16 and the anisotropy constant within a factor of two for 10, but another order can reverse its sign. r²SCAN has no unique form for spins that can tilt. On 60 random magnets with small cells, in the DFT code but with smearing, older PAW data and coarser k-meshes, the spin–orbit part in its multicollinear form, which we trust less, differed from the projected form's by a median of 21%, and had the other sign for 6."}, "notes": ["The anisotropy field is 2K/M, the magnetic hardness is √(K/μ₀M²), and the bound on the energy product is for a coercivity as large as that field.", "With so heavy an element, second variation can be a third off a self-consistent result.", "The anisotropy is for 0 K, and includes the dipolar energy. We haven't tested the orbital moments against measurements.", "An element's sites are numbered as they come in the structure.", "The remaining notes are on the crystal's structure and ground state.", "r²SCAN puts the magnetic metals Cr, Fe and Co too low in energy beside many of their compounds, so one that has been made can seem unstable, most of all where that element is among its competing phases.", "The magnetic orders were compared without spin–orbit coupling, which is strong on Rh, and can change which is lowest.", "r²SCAN can give a metal moments that are too large, or that the real one lacks, and can choose the wrong order."], "values": {"anisotropy_constant_MJ_per_m3": 2.54, "anisotropy_energy_meV_per_magnetic_atom": 0.49, "easy_axis": "b", "hard_axis": "[0.08 0 1]", "direction_is_clear_of_the_k_point_error": true, "anisotropy_field_T": 6.1, "magnetic_hardness_parameter": 1.7, "bound_on_the_energy_product_kJ_per_m3": 220, "spin_magnetisation_T": 1.05, "orbital_moments_μB": {"spins along b": {"Co1": 0.085, "Co2": 0.075, "Rh": 0.052, "Pt": 0.095}, "spins along [1 0 0.01]": {"Co1": 0.051, "Co2": 0.077, "Rh": 0.051, "Pt": 0.096}}}, "structure": {"cell": {"a": 8.418, "b": 3.765, "c": 5.879, "beta": 97.54}, "sites": [["Co", "2a", 0, 0, 0], ["Co", "4i", 0.284, 0, 0.8624], ["Rh", "4i", 0.1454, 0, 0.4194], ["Pt", "4i", 0.4282, 0, 0.269]], "relaxed_in": "r²SCAN", "starting_structure": "a calculated one from the Alexandria database"}, "ground_state": {"method": "r²SCAN", "program": "dft", "energy_above_hull_meV_per_atom": 38, "magnetic_order": "ferromagnetic"}, "notes_on_the_results": {"notes": ["Spin–orbit coupling is added to the collinear state by second variation. In r²SCAN the spin moments within atomic spheres are Co1 2.12, Co2 2.20, Rh 0.75, Pt 0.38 μB. The magnetic atoms are taken to be those of Co1 and Co2.", "The easiest direction is b. Spins along [1 0 0.01] cost 0.49 meV per magnetic atom more, and along [0.08 0 1], the hardest, 0.62. The barrier between the first two is K = 2.54 MJ/m³, to within about 0.13 from the k-points and how they are summed.", "In meV per magnetic atom, the energy along [1 0 0.01] less that along b is made of +0.49 from spin–orbit coupling in second variation with smearing, +0.00 from removing the smearing and +0.00 from the dipolar fields between the atoms (without a sample's shape). Half the change in each element's spin–orbit energy is Co +0.04, Rh +0.13, Pt +0.22. That splits what two elements cause together equally between them, and would add up to the first part if second order were exact.", "Orbital moments are means over a site's atoms, projected on orthogonalised (Löwdin) atomic orbitals, in second variation, and positive where parallel to the atom's spin.", "The dipolar part is summed over the spin density of the run without spin–orbit coupling. It leaves out each atom's field on itself, taking an atom to be all the points that lie nearest to it.", "In its projected form, r²SCAN sees the spin density only along the direction that is being tested, so a tilt of the spins away from that direction has no exchange field. Symmetry lets the spins cant when they lie along some of these directions. The projected form leaves out the energy of that canting, which can exceed the whole anisotropy, and reverse its sign.", "The finest k-mesh has 12,960 points. The directions' energies are summed on it by tetrahedra, which have no smearing but converge more slowly with the k-mesh. The density, the spin and orbital moments and the elements' shares have a Gaussian smearing of 0.1 eV. The PAW data and the cutoff, of 627 eV, are the defaults of the DFT code."]}, "run_times": {"this_property": ["r²SCAN single point (7 atoms, 480 k-points, spin-polarised): 78 s on 8 vCPUs (Intel Xeon).", "NumPy and SciPy, dipolar sum over the spin density: 8 s on 8 vCPUs (Intel Xeon).", "r²SCAN single point with force-theorem magnetic anisotropy, continued from the converged state, 2 runs (7 atoms, 480 k-points, spin-polarised): 6.7 min (3,840-point k-mesh for the non-self-consistent bands) and 14 min (12,960-point k-mesh for the non-self-consistent bands) on 8 vCPUs (Intel Xeon).", "Together these used 3.0 vCPU-hours."]}}